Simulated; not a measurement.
{"formula": "C8H16N2S4", "space_group": "P2_1/c", "property": "Bader charges", "method": {"name": "r²SCAN+rVV10, with Bader's analysis of the density", "program": "our DFT code", "known_error": "In our tests on over 100 crystals, our DFT code's and VASP's mean charges of an element differed by 0.01 e in the median, and by about 0.3 e at most, in perchlorates, where our DFT code's match a calculation with all the electrons."}, "notes": ["Sites are numbered by element in the order of the structure's list, and are given only where an element's atoms differ by 0.05 e or more.", "A Bader charge is not an oxidation state: in a salt it's usually smaller, and in an alloy it also counts how the atoms share the space.", "Our own script averages the atoms' charges, and gives any maximum of the density on a bond between two like atoms of a non-metal or metalloid to those atoms.", "The remaining notes are on the crystal's structure and ground state.", "In a crystal of molecules, the gap in r²SCAN+rVV10 was typically 35 to 45% narrower than by G₀W₀ in our tests."], "values": {"mean_charges_e": {"C": 0.16, "H": 0.06, "N": -1.25, "S": 0.05}, "charges_of_unlike_sites_e": {"C1": 0.32, "C2": 0.13, "C3": 0.3, "C4": -0.1, "S1": 0.0, "S2": 0.1}, "mean_basin_volumes_Å3": {"C": 8.9, "H": 6.2, "N": 10.6, "S": 26.5}}, "structure": {"cell": {"a": 5.98, "b": 7.512, "c": 13.239, "beta": 92.22}, "sites": [["C", "4e", 0.0063, 0.2177, 0.1672], ["C", "4e", 0.2681, 0.138, 0.3036], ["C", "4e", 0.3462, 0.0337, 0.1344], ["C", "4e", 0.4352, 0.5638, 0.0323], ["H", "4e", 0.0366, 0.6663, 0.4079], ["H", "4e", 0.0346, 0.1385, 0.6629], ["H", "4e", 0.1305, 0.6936, 0.2826], ["H", "4e", 0.2737, 0.0522, 0.0585], ["H", "4e", 0.2549, 0.5472, 0.0191], ["H", "4e", 0.3534, 0.6084, 0.652], ["H", "4e", 0.4825, 0.7017, 0.0183], ["H", "4e", 0.5161, 0.0876, 0.1373], ["N", "4e", 0.2073, 0.1267, 0.2056], ["S", "4e", 0.124, 0.2511, 0.3881], ["S", "4e", 0.4803, 0.5207, 0.1656]], "relaxed_in": "r²SCAN+rVV10", "starting_structure": "a measured one from the Crystallography Open Database"}, "ground_state": {"method": "r²SCAN+rVV10", "program": "our DFT code", "energy_above_hull_meV_per_atom": 140, "magnetic_order": "none"}, "notes_on_the_results": {"notes": ["The remaining notes are on the crystal's structure and ground state.", "Its volume ends 7% smaller than in the measured structure from which it began. The calculation leaves out thermal and zero-point expansion."]}, "run_times": {"this_property": ["Our DFT code, r²SCAN+rVV10 single point with Bader charges (60 atoms, 72 k-points): 28 s on 16 vCPUs (AMD EPYC)."]}}